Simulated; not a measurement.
{"step": "CH2CHCHCH* → CHCHCHCH* + H*", "face": "HfN(100)", "about": "Part of a network of reactions for the thermal atomic layer deposition of HfN on itself. The slab was cut from the crystal at rev-vdW-DF2's lattice (a = 4.529 Å), and is 6.9 Å thick, with its lowest 50% of atoms held and Hf and N outermost. In rev-vdW-DF2 it had the lowest surface energy of 6 endings with the film's own formula, of 6 low-index faces that aren't polar, each in its smallest cell. In rev-vdW-DF2's tests of this slab with Cl, CO and an adatom, a finer k-mesh than the energies' moved an energy of adsorption by up to 0.02 eV (1.1%), a wider cell (where the site was the same) by 0.01 eV (0.6%), and more held layers by 0.07 eV (3.0%), where the percentages are of those energies' mean size. Its low work function can bring the program's warning of density in the vacuum, but 7.5 Å more vacuum moved the energies of NH₃, NH₂ and Br by at most 0.001 eV (0.1% of their binding). Vibrations are taken on a rigid slab, so by the reduced mass the stretch of a bond to one of its N, other than H's, can be a quarter or more too low.", "method": "Plane-wave PAW DFT in our DFT code. rev-vdW-DF2 made the structures and vibrations, from starts that learned potentials proposed, and r²SCAN+rVV10, optB88-vdW and RPBE are single points on those structures. optB88-vdW is close kin to rev-vdW-DF2, so their agreement shows little, and RPBE has no dispersion, so it binds large fragments too weakly. A star marks what is adsorbed. Each fragment is alone in its cell on a clean face, where a film that grows is crowded and rough. Energies are electronic, with no zero-point energy unless they say so. The slab is Hf40N40, with its lowest 40 atoms held, in a cell of 1.03 nm² by 25 Å, with a dipole correction. Its k-mesh is 2×2 shifted for structures and 3×3 for energies, which are extrapolated from a Gaussian smearing of 0.2 eV. Each energy had a search for lower electronic states. rev-vdW-DF2's also tested for a magnet, and the other methods have spin only where it found one. Wavenumbers are with the slab held still, so by the reduced mass the stretch of a bond to one of its atoms is too low, by up to about half where that atom is much the lighter. Reactants and products are each at their lowest found, and apart, from runs that aren't among those timed here. Atoms count as bonded within 1.22 times the sum of their covalent radii plus 0.1 Å, and hollows of different stacking aren't told apart.", "search": "The learned potential PET-MAD began 18 scans and 40 guesses with the bonds half made, and refined the lowest, which it also tried at 24 other places. Another learned potential climbed from 32 copies of the lowest tops. DFT tried 4 of the lowest paths, and a lower one may exist. Moves between sites and conformers are taken to be faster than the step. One calculator jumped between all these structures, which is the likely cause of any warning on its trajectory's energy.", "known_errors": ["Against 15 barriers of small molecules on Ru, Rh, Ir and NiAl, derived from measurements (three are those of functionals that match molecular beams, one of them RPBE), the mean absolute error was 0.41 eV (46% of the mean size) in rev-vdW-DF2, 0.50 (55%) in r²SCAN+rVV10, 0.35 (39%) in optB88-vdW and 0.16 (18%) in RPBE. On average rev-vdW-DF2 put the 7 from the gas 0.56 eV (77%) too low, the 5 splittings on the surface 0.29 eV (31%) too low and the 3 recombinations 0.28 eV (22%) too high. In rev-vdW-DF2, 29 differences between them of over 0.2 eV (0.87 on average) were 58% off, and 86% had the right sign. So rev-vdW-DF2 missed our pass mark (0.2 eV and 25%, with differences under 50% off and 85% right in sign). RPBE met it. Trends between faces are barely tested. No measured case had a halogen, a precursor or a large ligand, or was on Mo or a silicide.", "A random 162 steps were searched again on PET-MAD alone, about three times as hard and from another seed. In rev-vdW-DF2 its top was over 0.1 eV lower (about 14% of a typical barrier) in 24, and that much higher in 11. Only 10 of the lower ones were converged saddles that lead to the products, and those were at most 0.5 eV lower.", "As a test of the program alone, VASP made r²SCAN+rVV10 single points on the same structures for 1099 steps of smaller fragments without spin. Its barriers differed from our DFT code's by a mean 0.004 eV (0.6% of their mean size), and by at most 0.03."], "outcome": "The top is a saddle that was converged on DFT's forces, with a negative curvature along its mode. DFT relaxations from its two sides gave the structures before and after it. Those could stop at 0.05 eV/Å, so either may be a shelf and no true minimum.", "top_above_the_reactants_eV": {"rev-vdW-DF2": 1.03, "r²SCAN+rVV10": 1.05, "optB88-vdW": 1.01, "RPBE": 1.13, "range": "0.12 eV, 11% of their mean size (0.04 eV without RPBE)"}, "reaction_energy_eV": {"rev-vdW-DF2": 0.18, "r²SCAN+rVV10": 0.01, "optB88-vdW": 0.09, "RPBE": 0.17, "range": "0.17 eV, 151% of their mean size (0.17 eV without RPBE)", "signs": "too near zero to tell"}, "rates": {"about": "By transition-state theory, at kT/h over the highest in free energy of the top and the two sides, with no tunnelling, diffusion or count of equivalent paths. Where two fragments meet, a constant is per site, and is to be multiplied by both coverages. The adsorbate's atoms vibrate harmonically on a rigid slab, with imaginary modes and those under 50 cm⁻¹ raised to that, which understates the entropy of what is loosely bound.", "°C": [200, 300, 400], "forward": {"rev-vdW-DF2_zero_point_change_to_the_top_eV": -0.12, "rev-vdW-DF2_prefactor_over_the_top_at_300_°C_per_s": "4.7e+12", "log10_rate_constant_per_s": {"rev-vdW-DF2": [2.9, 4.6, 5.9], "r²SCAN+rVV10": [2.7, 4.5, 5.7], "optB88-vdW": [3.1, 4.8, 6.0], "RPBE": [1.9, 3.8, 5.2], "range": [1.2, 1.0, 0.8], "range_without_RPBE": [0.4, 0.3, 0.3]}}, "backward": {"rev-vdW-DF2_zero_point_change_to_the_top_eV": -0.02, "rev-vdW-DF2_prefactor_over_the_top_at_300_°C_per_s": "9.3e+12", "log10_rate_constant_per_s": {"rev-vdW-DF2": [4.1, 5.7, 6.8], "r²SCAN+rVV10": [2.0, 4.0, 5.4], "optB88-vdW": [3.3, 5.0, 6.2], "RPBE": [2.9, 4.7, 6.0], "range": [2.1, 1.7, 1.4], "range_without_RPBE": [2.1, 1.7, 1.4]}}}, "in_rev-vdW-DF2": {"apart": {"CH2CHCHCH*": "C to 2 Hf; C to 1 Hf (×2)", "CHCHCHCH*": "C to 2 Hf (×2); C to 1 Hf (×2)", "H*": "H to 1 Hf"}, "along_the_path": {"before": {"eV_against_the_top_on_the_structures_mesh": -0.98, "parting_C7–H9_Å": 1.12, "bonded": "C to 2 Hf (×2); C to 1 Hf (×2)"}, "top": {"eV_against_the_top_on_the_structures_mesh": 0.0, "parting_C7–H9_Å": 1.79, "bonded": "C to 2 Hf (×2); C to 1 Hf (×2); H to 1 Hf"}, "after": {"eV_against_the_top_on_the_structures_mesh": -0.64, "parting_C7–H9_Å": 3.33, "bonded": "C to 2 Hf (×2); C to 1 Hf (×2); H to 2 Hf"}}, "at_the_top": {"bonds_to_the_slab_Å": {"C1–Hf(s)": [2.31, 2.58], "C3–Hf(s)": [2.72], "C5–Hf(s)": [2.73], "C7–Hf(s)": [2.3, 2.46], "H9–Hf(s)": [1.94]}, "own_bonds_Å": {"C1–H2": 1.11, "C1–C3": 1.4, "C3–H4": 1.1, "C3–C5": 1.46, "C5–H6": 1.1, "C5–C7": 1.4, "C7–H8": 1.1}, "bader_charge_e": -1.74, "bader_charges_e": {"C1": -0.54, "H2": -0.04, "C3": -0.16, "H4": -0.01, "C5": -0.16, "H6": -0.0, "C7": -0.45, "H8": -0.02, "H9": -0.35}, "work_function_eV": {"clean": 2.87, "with_it": 3.46}, "d_band_centre_of_the_bonded_atoms_when_clean_eV": 1.44, "largest_move_of_a_slab_atom_Å": 0.36, "wavenumbers_cm-1": "758i 150 163 220 253 356 369 427 468 508 692 722 787 885 921 943 1131 1166 1245 1308 1389 1426 1439 2884 2923 2947 2982", "structure_Å": "C1 0.00 0.00 1.94; H2 0.44 -0.93 2.36; C3 0.64 1.11 2.50; H4 1.46 0.92 3.20; C5 0.25 2.52 2.52; H6 0.79 3.08 3.30; C7 -0.86 3.15 1.94; H8 -1.08 4.13 2.40; H9 -2.49 2.41 2.12; Hf(s) 1.63 0.57 0.02; Hf(s) -1.30 -0.39 0.08; Hf(s) 0.62 3.58 0.03; Hf(s) -2.29 2.65 0.21"}}, "run_times": ["a search for a fragment's poses with the learned potential PET-MAD (89 atoms): 522 s on 16 vCPUs (AMD EPYC).", "a search for a step's saddles with the learned potential PET-MAD (89 atoms): 641 s on 16 vCPUs (AMD EPYC).", "rev-vdW-DF2 search for a saddle and its ends in our DFT code, with the learned potential PET-MAD choosing the steps, 2 runs (89 atoms): 919 to 1,913 s each on 16 vCPUs (Intel Xeon).", "rev-vdW-DF2 relaxation of a slab in our DFT code (80 atoms): 41 s on 16 vCPUs (AMD EPYC).", "rev-vdW-DF2 single point on a slab in our DFT code, with a search for lower electronic states, 3 runs (80 to 89 atoms): 50 to 791 s each on 16 vCPUs (AMD EPYC, Intel Xeon).", "r²SCAN+rVV10 single point on a slab in our DFT code, with a search for lower electronic states, 2 runs (80 to 89 atoms): 185 to 186 s each on 16 vCPUs (AMD EPYC).", "optB88-vdW single point on a slab in our DFT code, with a search for lower electronic states, 2 runs (80 to 89 atoms): 68 to 122 s each on 16 vCPUs (AMD EPYC).", "RPBE single point on a slab in our DFT code, with a search for lower electronic states, 2 runs (80 to 89 atoms): 54 to 60 s each on 16 vCPUs (AMD EPYC).", "searches for saddles and their ends with a learned potential, and not DFT (89 atoms): 14 s on one shared H100.", "rev-vdW-DF2 force constants of an adsorbate by finite differences in our DFT code, 2 runs (89 atoms): 553 to 1,814 s each on 16 vCPUs (Intel Xeon)."]}